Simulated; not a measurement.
{"formula": "AgFe2S3", "space_group": "P2_1/c", "property": "magnetocrystalline anisotropy and orbital moments", "method": {"name": "r²SCAN with spin–orbit coupling, by second variation with a local stand-in for r²SCAN's exchange–correlation kernel in the spins' response", "program": "dft", "known_error": "On insulators with first-row d³ or high-spin d⁵ ions in our tests, it missed the measured anisotropy by up to 0.35 meV per magnetic atom."}, "notes": ["Orbital moments are means over a site's atoms, within atomic spheres, in second variation, and positive where parallel to the atom's spin.", "None of the insulators with first-row d³ or high-spin d⁵ ions that we set against measurement had a measured anisotropy over 0.3 meV per magnetic atom. Where the calculated one was larger, PBE and r²SCAN have differed by as much as a factor of two or three.", "The finest k-mesh has 256 points, with 264 empty bands and a smearing of 0.05 eV.", "The anisotropy is for 0 K, and includes the dipolar energy. We haven't tested the orbital moments against measurements.", "The remaining notes are on the crystal's structure and ground state.", "r²SCAN's large moments can open a gap in a chalcogenide or pnictide of Fe, Co or Ni that is really a metal, as FeSe is, though a real gap may also be over twice as wide.", "r²SCAN can choose the wrong magnetic order, or give one to a crystal that really has none."], "values": {"anisotropy_constant_MJ_per_m3": 1.01, "anisotropy_energy_meV_per_magnetic_atom": 0.39, "easy_axis": "[1 0 −0.56]", "hard_axis": "b", "direction_is_clear_of_the_known_error": true, "orbital_moments_μB": {"spins along [1 0 −0.56]": {"Fe1": 0.046, "Fe2": 0.046}, "spins along [1 0 0.49]": {"Fe1": 0.03, "Fe2": 0.029}}}, "structure": {"cell": {"a": 6.657, "b": 6.54, "c": 13.226, "beta": 120.6}, "sites": [["Ag", "4e", 0.1616, 0.114, 0.3299], ["Fe", "4e", 0.1771, 0.6233, 0.5045], ["Fe", "4e", 0.5037, 0.6286, 0.3326], ["S", "4e", 0.1543, 0.2275, 0.0047], ["S", "4e", 0.206, 0.7336, 0.3521], ["S", "4e", 0.4963, 0.7213, 0.6768]], "relaxed_in": "r²SCAN", "starting_structure": "a measured one from the Crystallography Open Database"}, "ground_state": {"method": "r²SCAN", "program": "dft", "energy_above_hull_meV_per_atom": 0, "magnetic_order": "antiferromagnetic"}, "notes_on_the_results": {"notes": ["In the calculated order, spins are parallel out to 2.68 Å, and opposed in all of the Fe1–Fe1 pairs at 2.81 Å and in all of the Fe1–Fe2 pairs at 3.86 Å. An element's sites are numbered as they come in the structure. The real crystal's pattern can be another.", "Spin–orbit coupling is added to the collinear state by second variation. In r²SCAN the spin moments within atomic spheres are Fe1 ±3.20, Fe2 ±3.24, S1 ±0.05, S3 ±0.06 μB. Without spin–orbit coupling, and on a rough k-mesh, the gap is about 1.0 eV.", "The easiest direction is [1 0 −0.56]. Spins along [1 0 0.49] cost 0.392 meV per magnetic atom more, and along b, the hardest, 0.415. The barrier between the first two is K = 1.01 MJ/m³.", "In meV per magnetic atom, the energy along [1 0 0.49] less that along [1 0 −0.56] is made of +0.44 from spin–orbit coupling in second variation and −0.05 from the dipolar fields of every atom's moment, an anion's too (without a sample's shape). Half the change in each element's spin–orbit energy is Ag +0.06, Fe +0.43, S −0.05. That splits what two elements cause together equally between them, and would add up to the first part if second order were exact."]}, "run_times": {"this_property": ["r²SCAN single point with force-theorem magnetic anisotropy, 2 runs (24 atoms, 32 k-points, spin-polarised): 2.9 min and 16 min (256-point k-mesh for the non-self-consistent bands) on 16 vCPUs (AMD EPYC).", "pymatgen, Ewald sums of magnetic dipoles: 2 s on 4 vCPUs (AMD EPYC).", "Together these used 5.1 vCPU-hours."]}}